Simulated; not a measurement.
{"formula": "CuFeCr4S8", "space_group": "F-43m", "property": "surface energy and band edges", "of": {"face": "(1 1 0)", "termination": "half a plane of Cr2S4, with CuFeCr2S4 at 1.74 Å beneath it as cut"}, "method": {"name": "r²SCAN on a slab, with HSE06 for the band edges that are marked so", "program": "dft", "known_error": "Magnets with a gap are untested, and on ten faces of other crystals ionisation energies were on average 0.8 eV too low in r²SCAN and 0.4 eV off in HSE06, and up to 1.7 and 1.1 too low."}, "notes": ["Those differ slightly, which adds to the error of any difference between the runs, and can by itself fail a check.", "The slab was started in the crystal's magnetic order, and no other was tried at the face.", "The moments are sizes, for each element's outermost atoms, however deep those lie. Each is within a sphere whose radius is about 0.4 of its atom's shortest bond, so a change in that bond at the face changes the value by that alone.", "The cut leaves half of one plane on each side, and a face that ends in a whole plane can have very different values.", "The cut breaks 11.5 Cr–S (2.43 Å) and 2.9 Cu–S (2.28 Å) bonds per nm², for the two new faces together.", "The slab's atoms weren't shaken in DFT, so any distortion that orders the orbitals at the face may have been missed. In our tests with a U on six faces whose ions have a choice of orbitals, shaking lowered two surface energies, by 12 and 23%.", "The slab is bare and stoichiometric. A learned potential (PET-OMat) chose its cut and starting positions, from which r²SCAN relaxed it, with its middle held. A reconstruction may have been missed.", "The remaining notes are on the crystal's structure and ground state.", "r²SCAN's large moments can open a gap in a chalcogenide or pnictide of Fe, Co or Ni that is really a metal, as FeSe is, though a real gap may also be over twice as wide.", "r²SCAN can choose the wrong magnetic order, or give one to a crystal that really has none."], "structure": {"cell": {"a": 9.907}, "sites": [["Cu", "4a", 0, 0, 0], ["Fe", "4c", 0.25, 0.25, 0.25], ["Cr", "16e", 0.6272, 0.6272, 0.6272], ["S", "16e", 0.3826, 0.3826, 0.3826], ["S", "16e", 0.8669, 0.8669, 0.8669]], "relaxed_in": "r²SCAN", "starting_structure": "a measured one from the Crystallography Open Database", "slab": {"atoms": 70, "thickness_A": 17.5, "surface_cell": {"a": 7.01, "b": 9.91, "gamma": 90.0}}}, "values": {"surface_energy_J_per_m2": 0.95, "ionisation_energy_eV": 5.65, "electron_affinity_eV": 5.37, "ionisation_energy_hse06_eV": 6.11, "electron_affinity_hse06_eV": 5.06, "gap_at_face_eV": 0.28, "tensile_surface_stress_averaged_over_directions_N_per_m": 0.0, "outer_atoms_move_out_from_slab_middle_A": {"S": 0.01, "Cr": -0.28}, "moment_within_spheres_of_topmost_atoms_μB": {"Cr": 2.6, "Fe": 3.52}, "their_moment_within_spheres_in_the_crystal_μB": {"Cr": 2.7, "Fe": 3.47}}, "ground_state": {"method": "r²SCAN", "program": "dft", "energy_above_hull_meV_per_atom": 0, "magnetic_order": "ferrimagnetic"}, "run_times": {"this_property": ["The learned potential PET-OMat, first guess at the structure, which DFT may not use (14 atoms): 9 s on 4 vCPUs (AMD EPYC).", "The learned potential PET-OMat, screening and relaxations of candidate slabs, 6 runs: from 46 s (at most 96 atoms, 1 face) to 4.0 min (at most 96 atoms, 7 faces) on 16 vCPUs (Intel Xeon), summing to 12 min.", "r²SCAN single point, 20 runs (spin-polarised): from 31 s (42 atoms, 16 k-points, cell with vacuum) to 10 min (84 atoms, 64 k-points, cell with vacuum) on 16 vCPUs (AMD EPYC), summing to 67 min.", "r²SCAN single point, 6 runs (14 atoms, spin-polarised): from 42 s (96 k-points) to 91 s (120 k-points) on 4 vCPUs (AMD EPYC), summing to 6.6 min.", "r²SCAN single point, 4 runs (spin-polarised, cell with vacuum): from 7.8 min (84 atoms, 40 k-points) to 31 min (112 atoms, 32 k-points) on 32 vCPUs, summing to 58 min.", "r²SCAN relaxation in a fixed cell, 6 runs (spin-polarised, cell with vacuum): from 74 s (42 atoms, 12 k-points, 5 steps) to 9.2 min (56 atoms, 8 k-points, 14 steps) on 16 vCPUs (AMD EPYC), summing to 29 min.", "r²SCAN relaxation in a fixed cell (112 atoms, 18 k-points, spin-polarised, cell with vacuum, 5 steps): 9.3 min on 32 vCPUs (AMD EPYC).", "r²SCAN relaxation in a fixed cell (84 atoms, 18 k-points, spin-polarised, cell with vacuum, 7 steps): 2.9 h on 16 vCPUs (AMD EPYC).", "r²SCAN single point with band energies, 2 runs (spin-polarised, cell with vacuum): 7.5 min (84 atoms, 40 k-points, bands at 17 k-points) and 43 min (112 atoms, 32 k-points, bands at 15 k-points) on 32 vCPUs.", "r²SCAN single point with band energies, 2 runs (14 atoms, bands at 1 k-point, spin-polarised): 11 s (3×3×3 k-mesh) and 14 s (4×4×4 k-mesh) on 4 vCPUs (AMD EPYC).", "r²SCAN single point with band energies (70 atoms, 12 k-points, bands at 14 k-points, spin-polarised, cell with vacuum): 3.5 min on 16 vCPUs (AMD EPYC).", "HSE06 single point with band energies (14 atoms, 3×3×3 k-mesh, bands at 1 k-point, spin-polarised): 38 s on 16 vCPUs (AMD EPYC).", "HSE06 single point, unfinished (56 atoms, 6 k-points, spin-polarised, cell with vacuum): 5.0 h on 32 vCPUs (AMD EPYC).", "HSE06 single point (42 atoms, 6 k-points, spin-polarised, cell with vacuum): 61 min on 16 vCPUs (AMD EPYC).", "HSE06 single point, out of memory (70 atoms, 9 k-points, spin-polarised, cell with vacuum): 38 s on 32 vCPUs (AMD EPYC).", "Together these used 315 vCPU-hours.", "These runs were for 6 cuts of its faces together."]}}